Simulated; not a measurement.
{"formula": "CaBiO(PO4)", "space_group": "P-1", "property": "electric field gradients and quadrupole couplings", "method": {"name": "r²SCAN", "program": "dft", "known_error": "In our tests on 74 crystals, 83 quadrupole couplings of various elements lay typically 10% from the measured ones, and within 25% four times in five, though small ones can be far off."}, "notes": ["The gradients are for atoms at rest. Vzz is the tensor's principal value of largest size. A coupling is the size of eQVzz/h, for the isotope's tabulated quadrupole moment Q (Stone, IAEA, INDC(NDS)-0833, 2021, and for Bi arXiv:2503.19488). A site's number counts its element's sites in the structure's order. The gradients are calculated with harder PAW data than usual, which can change the gradients at elements other than Bi by about a tenth.", "Spin–orbit coupling is left out, which can move the gradients at and beside Bi. In our tests it moved some heavy elements' by next to nothing, and Bi's in Bi₂Se₃ by over half.", "The remaining notes are on the crystal's structure and ground state.", "With spin–orbit coupling a gap in r²SCAN is usually too narrow, so it needn't be nearer the real one than the gap without."], "caution": "Some of these results are doubtful; see the notes after them.", "values": {"sites": {"Ca": {"Vzz_1e21_V_per_m2": -1.73, "asymmetry": 0.58, "isotope": "43Ca", "quadrupole_coupling_size_MHz": 1.7, "highest_NQR_line_MHz": 0.352}, "Bi": {"Vzz_1e21_V_per_m2": -79.6, "asymmetry": 0.36, "Vzz_axis": "at 16° to its shortest bond (to O)", "isotope": "209Bi", "quadrupole_coupling_size_MHz": 812, "highest_NQR_line_MHz": 134}, "P": {"Vzz_1e21_V_per_m2": 1.39, "asymmetry": 0.84}, "O1": {"Vzz_1e21_V_per_m2": 7.62, "asymmetry": 0.05, "isotope": "17O", "quadrupole_coupling_size_MHz": 4.71, "highest_NQR_line_MHz": 1.41}, "O2": {"Vzz_1e21_V_per_m2": 7.85, "asymmetry": 0.32, "isotope": "17O", "quadrupole_coupling_size_MHz": 4.86, "highest_NQR_line_MHz": 1.43}, "O3": {"Vzz_1e21_V_per_m2": 7.1, "asymmetry": 0.55, "isotope": "17O", "quadrupole_coupling_size_MHz": 4.39, "highest_NQR_line_MHz": 1.25}, "O4": {"Vzz_1e21_V_per_m2": 8.22, "asymmetry": 0.17, "isotope": "17O", "quadrupole_coupling_size_MHz": 5.09, "highest_NQR_line_MHz": 1.52}, "O5": {"Vzz_1e21_V_per_m2": 9.03, "asymmetry": 0.4, "isotope": "17O", "quadrupole_coupling_size_MHz": 5.59, "highest_NQR_line_MHz": 1.63}}}, "structure": {"cell": {"a": 5.569, "b": 6.676, "c": 6.923, "alpha": 106.25, "beta": 108.14, "gamma": 101.09}, "sites": [["Ca", "2i", 0.1677, 0.1047, 0.3208], ["Bi", "2i", 0.3918, 0.7286, 0.9488], ["P", "2i", 0.2009, 0.6671, 0.3808], ["O", "2i", 0.0202, 0.2307, 0.6075], ["O", "2i", 0.0869, 0.4234, 0.2302], ["O", "2i", 0.2484, 0.9991, 0.9628], ["O", "2i", 0.3775, 0.8036, 0.2984], ["O", "2i", 0.39, 0.6886, 0.6078]], "relaxed_in": "r²SCAN", "starting_structure": "a guess, made by putting other elements into another crystal's structure, and relaxing or resizing it with learned potentials"}, "ground_state": {"method": "r²SCAN", "program": "dft", "energy_above_hull_meV_per_atom": 0, "magnetic_order": "none"}, "notes_on_the_results": {"notes": ["By Löwdin's projections, Bi's p orbital along the axis of Vzz holds 0.69 electrons, and the two across it 0.48 each on average. These counts move charge from anions to cations, so they compare only between sites with like neighbours, and to about 0.03 electron. In our tests such counts followed large changes of a gradient, but not always those of about 10%.", "Where the asymmetry is near 1, Vzz's sign and axis say little.", "The remaining notes are on the crystal's structure and ground state.", "Without spin–orbit coupling, a wide gap in r²SCAN of an oxide of Bi is typically within about 10% of the measured edge of absorption."]}, "run_times": {"this_property": ["r²SCAN single point with electric field gradients (16 atoms, 200 k-points, 800 eV cutoff): 22 s on 16 vCPUs (AMD EPYC).", "r²SCAN single point (16 atoms, 200 k-points): 13 s on 16 vCPUs (AMD EPYC).", "Together these used 9.3 vCPU-minutes."]}}